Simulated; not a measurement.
{"formula": "C12H14N4O6Zn", "space_group": "P-1", "property": "Bader charges", "method": {"name": "r²SCAN+rVV10, with Bader's analysis of the density", "program": "our DFT code", "known_error": "In our tests on over 100 crystals, our DFT code's and VASP's mean charges of an element differed by 0.01 e in the median, and by about 0.3 e at most, in perchlorates, where our DFT code's match a calculation with all the electrons."}, "notes": ["Sites are numbered by element in the order of the structure's list, and are given only where an element's atoms differ by 0.05 e or more.", "A Bader charge is not an oxidation state: in a salt it's usually smaller, and in an alloy it also counts how the atoms share the space.", "Our own script averages the atoms' charges, and gives any maximum of the density on a bond between two like atoms of a non-metal or metalloid to those atoms.", "The remaining notes are on the crystal's structure and ground state.", "In a crystal of molecules, the gap in r²SCAN+rVV10 was typically 35 to 45% narrower than by G₀W₀ in our tests."], "structure": {"cell": {"a": 5.028, "b": 6.298, "c": 12.137, "alpha": 105.06, "beta": 90.53, "gamma": 112.57}, "sites": [["Zn", "1a", 0, 0, 0], ["C", "2i", 0.0098, 0.1126, 0.784], ["C", "2i", 0.0516, 0.1138, 0.6711], ["C", "2i", 0.1474, 0.7513, 0.1435], ["C", "2i", 0.2241, 0.8457, 0.7677], ["C", "2i", 0.262, 0.8458, 0.6537], ["C", "2i", 0.3952, 0.692, 0.5817], ["O", "2i", 0.1751, 0.7722, 0.0424], ["O", "2i", 0.2441, 0.6348, 0.1884], ["O", "2i", 0.3957, 0.2938, 0.0725], ["N", "2i", 0.0997, 0.9782, 0.8312], ["N", "2i", 0.1759, 0.9815, 0.6062], ["H", "2i", 0.024, 0.7799, 0.3681], ["H", "2i", 0.2262, 0.5286, 0.5256], ["H", "2i", 0.2992, 0.7408, 0.808], ["H", "2i", 0.3707, 0.4448, 0.1071], ["H", "2i", 0.4646, 0.2136, 0.4734], ["H", "2i", 0.4382, 0.686, 0.9716], ["H", "2i", 0.5175, 0.6365, 0.635]], "relaxed_in": "r²SCAN+rVV10", "starting_structure": "a measured one from the Crystallography Open Database"}, "values": {"mean_charges_e": {"Zn": 1.39, "C": 0.67, "O": -1.27, "N": -1.29, "H": 0.24}, "charges_of_unlike_sites_e": {"C1": 0.52, "C2": 0.6, "C3": 1.77, "C4": 0.56, "C5": 0.58, "C6": -0.03, "N1": -1.32, "N2": -1.26, "H1": 0.11, "H2": 0.03, "H3": 0.14, "H4": 0.65, "H5": 0.09, "H6": 0.64, "H7": 0.04}, "mean_basin_volumes_Å3": {"Zn": 9.1, "C": 8.3, "O": 16.3, "N": 14.4, "H": 5.0}}, "ground_state": {"method": "r²SCAN+rVV10", "program": "our DFT code", "energy_above_hull_meV_per_atom": 177, "magnetic_order": "none"}, "notes_on_the_results": {"notes": ["The remaining notes are on the crystal's structure and ground state.", "Its volume ends 11% smaller than in the measured structure from which it began. The calculation leaves out thermal and zero-point expansion."]}, "run_times": {"this_property": ["Our DFT code, r²SCAN+rVV10 single point with Bader charges (37 atoms, 140 k-points): 30 s on 16 vCPUs (AMD EPYC)."]}}